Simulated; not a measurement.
{"formula": "C15H20N2O", "space_group": "Cc", "property": "electric field gradients and quadrupole couplings", "method": {"name": "r²SCAN+rVV10", "program": "dft", "known_error": "In our tests on 74 crystals, 83 quadrupole couplings of various elements lay typically 10% from the measured ones, and within 25% four times in five, though small ones can be far off."}, "notes": ["The gradients are for atoms at rest. Vzz is the tensor's principal value of largest size. A coupling is the size of eQVzz/h, for the isotope's tabulated quadrupole moment Q (Stone, IAEA, INDC(NDS)-0833, 2021). A site's number counts its element's sites in the structure's order.", "Our tests had no ²H, and no ¹⁴N in a molecule. Where water or a CH₃, NH₃ or NH₄ group turns, a measured coupling is an average, and can be far smaller.", "The remaining notes are on the crystal's structure and ground state.", "In a crystal of molecules, the gap in r²SCAN+rVV10 was typically 35 to 45% narrower than by G₀W₀ in our tests."], "caution": "Some of these results are doubtful; see the notes after them.", "structure": {"cell": {"a": 10.085, "b": 12.843, "c": 10.442, "beta": 108.7}, "sites": [["C", "4a", 0, 0.0066, 0], ["C", "4a", 0.0532, 0.0409, 0.1475], ["C", "4a", 0.0587, 0.4279, 0.4292], ["C", "4a", 0.0739, 0.4754, 0.5542], ["C", "4a", 0.1943, 0.095, 0.179], ["C", "4a", 0.1973, 0.4683, 0.0842], ["C", "4a", 0.197, 0.241, 0.6989], ["C", "4a", 0.2069, 0.1994, 0.8245], ["C", "4a", 0.2587, 0.1337, 0.3233], ["C", "4a", 0.3103, 0.2323, 0.6508], ["C", "4a", 0.3271, 0.1475, 0.8991], ["C", "4a", 0.3736, 0.4348, 0.9646], ["C", "4a", 0.4011, 0.1833, 0.3433], ["C", "4a", 0.431, 0.1798, 0.7252], ["C", "4a", 0.4401, 0.135, 0.8501], ["H", "4a", 0.018, 0.327, 0.1859], ["H", "4a", 0.0065, 0.4716, 0.6158], ["H", "4a", 0.0636, 0.0272, 0.7132], ["H", "4a", 0.0832, 0.0361, 0.476], ["H", "4a", 0.1029, 0.281, 0.6396], ["H", "4a", 0.1205, 0.2068, 0.8642], ["H", "4a", 0.1844, 0.1613, 0.1101], ["H", "4a", 0.1878, 0.19, 0.3464], ["H", "4a", 0.2213, 0.4215, 0.2642], ["H", "4a", 0.2677, 0.0402, 0.1568], ["H", "4a", 0.2697, 0.0688, 0.3941], ["H", "4a", 0.3038, 0.2668, 0.5542], ["H", "4a", 0.3325, 0.1146, 0.9959], ["H", "4a", 0.346, 0.408, 0.8601], ["H", "4a", 0.3908, 0.2493, 0.2747], ["H", "4a", 0.3958, 0.3662, 0.0299], ["H", "4a", 0.4501, 0.2111, 0.4467], ["H", "4a", 0.4732, 0.1269, 0.3227], ["H", "4a", 0.4759, 0.4255, 0.4329], ["H", "4a", 0.4773, 0.4071, 0.6699], ["O", "4a", 0.2628, 0.4079, 0.1874], ["N", "4a", 0.166, 0.4532, 0.3851], ["N", "4a", 0.2496, 0.4826, 0.9812]], "relaxed_in": "r²SCAN+rVV10", "starting_structure": "a measured one from the Crystallography Open Database"}, "values": {"sites": {"C1": {"Vzz_1e21_V_per_m2": 0.6, "asymmetry": 0.74}, "C2": {"Vzz_1e21_V_per_m2": -0.56, "asymmetry": 0.57}, "C3": {"Vzz_1e21_V_per_m2": -1.73, "asymmetry": 0.84}, "C4": {"Vzz_1e21_V_per_m2": -0.27, "asymmetry": 0.56}, "C5": {"Vzz_1e21_V_per_m2": -0.197, "asymmetry": 0.92}, "C6": {"Vzz_1e21_V_per_m2": -2.07, "asymmetry": 0.36}, "C7": {"Vzz_1e21_V_per_m2": 3.02, "asymmetry": 0.09}, "C8": {"Vzz_1e21_V_per_m2": 3.08, "asymmetry": 0.12}, "C9": {"Vzz_1e21_V_per_m2": -0.41, "asymmetry": 0.64}, "C10": {"Vzz_1e21_V_per_m2": 3.06, "asymmetry": 0.11}, "C11": {"Vzz_1e21_V_per_m2": 2.82, "asymmetry": 0.18}, "C12": {"Vzz_1e21_V_per_m2": 3.57, "asymmetry": 0.18}, "C13": {"Vzz_1e21_V_per_m2": 0.41, "asymmetry": 0.99}, "C14": {"Vzz_1e21_V_per_m2": 2.69, "asymmetry": 0.15}, "C15": {"Vzz_1e21_V_per_m2": 2.6, "asymmetry": 0.48}, "H1": {"Vzz_1e21_V_per_m2": 2.87, "asymmetry": 0.07, "isotope": "2H", "quadrupole_coupling_size_MHz": 0.198, "highest_NQR_line_MHz": 0.152}, "H2": {"Vzz_1e21_V_per_m2": 3.05, "asymmetry": 0.1, "isotope": "2H", "quadrupole_coupling_size_MHz": 0.211, "highest_NQR_line_MHz": 0.163}, "H3": {"Vzz_1e21_V_per_m2": 2.72, "asymmetry": 0.03, "isotope": "2H", "quadrupole_coupling_size_MHz": 0.188, "highest_NQR_line_MHz": 0.142}, "H4": {"Vzz_1e21_V_per_m2": 2.71, "asymmetry": 0.04, "isotope": "2H", "quadrupole_coupling_size_MHz": 0.187, "highest_NQR_line_MHz": 0.142}, "H5": {"Vzz_1e21_V_per_m2": 2.91, "asymmetry": 0.06, "isotope": "2H", "quadrupole_coupling_size_MHz": 0.201, "highest_NQR_line_MHz": 0.154}, "H6": {"Vzz_1e21_V_per_m2": 2.9, "asymmetry": 0.06, "isotope": "2H", "quadrupole_coupling_size_MHz": 0.201, "highest_NQR_line_MHz": 0.153}, "H7": {"Vzz_1e21_V_per_m2": 2.69, "asymmetry": 0.02, "isotope": "2H", "quadrupole_coupling_size_MHz": 0.186, "highest_NQR_line_MHz": 0.14}, "H8": {"Vzz_1e21_V_per_m2": 2.72, "asymmetry": 0.02, "isotope": "2H", "quadrupole_coupling_size_MHz": 0.188, "highest_NQR_line_MHz": 0.142}, "H9": {"Vzz_1e21_V_per_m2": 1.77, "asymmetry": 0.17, "isotope": "2H", "quadrupole_coupling_size_MHz": 0.122, "highest_NQR_line_MHz": 0.097}, "H10": {"Vzz_1e21_V_per_m2": 2.68, "asymmetry": 0.02, "isotope": "2H", "quadrupole_coupling_size_MHz": 0.185, "highest_NQR_line_MHz": 0.14}, "H11": {"Vzz_1e21_V_per_m2": 2.74, "asymmetry": 0.01, "isotope": "2H", "quadrupole_coupling_size_MHz": 0.19, "highest_NQR_line_MHz": 0.143}, "H12": {"Vzz_1e21_V_per_m2": 2.87, "asymmetry": 0.06, "isotope": "2H", "quadrupole_coupling_size_MHz": 0.199, "highest_NQR_line_MHz": 0.152}, "H13": {"Vzz_1e21_V_per_m2": 2.92, "asymmetry": 0.07, "isotope": "2H", "quadrupole_coupling_size_MHz": 0.202, "highest_NQR_line_MHz": 0.155}, "H14": {"Vzz_1e21_V_per_m2": 2.68, "asymmetry": 0.07, "isotope": "2H", "quadrupole_coupling_size_MHz": 0.185, "highest_NQR_line_MHz": 0.142}, "H15": {"Vzz_1e21_V_per_m2": 2.74, "asymmetry": 0.03, "isotope": "2H", "quadrupole_coupling_size_MHz": 0.189, "highest_NQR_line_MHz": 0.143}, "H16": {"Vzz_1e21_V_per_m2": 2.7, "asymmetry": 0.07, "isotope": "2H", "quadrupole_coupling_size_MHz": 0.187, "highest_NQR_line_MHz": 0.144}, "H17": {"Vzz_1e21_V_per_m2": 2.83, "asymmetry": 0.03, "isotope": "2H", "quadrupole_coupling_size_MHz": 0.196, "highest_NQR_line_MHz": 0.148}, "H18": {"Vzz_1e21_V_per_m2": 2.77, "asymmetry": 0.03, "isotope": "2H", "quadrupole_coupling_size_MHz": 0.192, "highest_NQR_line_MHz": 0.145}, "H19": {"Vzz_1e21_V_per_m2": 2.71, "asymmetry": 0.03, "isotope": "2H", "quadrupole_coupling_size_MHz": 0.187, "highest_NQR_line_MHz": 0.142}, "H20": {"Vzz_1e21_V_per_m2": 2.72, "asymmetry": 0.02, "isotope": "2H", "quadrupole_coupling_size_MHz": 0.188, "highest_NQR_line_MHz": 0.142}, "O": {"Vzz_1e21_V_per_m2": 14.6, "asymmetry": 0.57, "isotope": "17O", "quadrupole_coupling_size_MHz": 9.06, "highest_NQR_line_MHz": 2.58}, "N1": {"Vzz_1e21_V_per_m2": 8.62, "asymmetry": 0.32, "Vzz_axis": "at 56° to its shortest bond (to C)", "isotope": "14N", "quadrupole_coupling_size_MHz": 4.26, "highest_NQR_line_MHz": 3.53}, "N2": {"Vzz_1e21_V_per_m2": -8.12, "asymmetry": 0.49, "Vzz_axis": "at 90° to its shortest bond (to C)", "isotope": "14N", "quadrupole_coupling_size_MHz": 4.01, "highest_NQR_line_MHz": 3.5}}}, "ground_state": {"method": "r²SCAN+rVV10", "program": "dft", "energy_above_hull_meV_per_atom": 135, "magnetic_order": "none"}, "notes_on_the_results": {"notes": ["By Löwdin's projections, N1's p orbital along the axis of Vzz holds 1.00 electrons, and the two across it 1.43 each on average; N2's p orbital along the axis of Vzz holds 1.52 electrons, and the two across it 1.13 each on average. These counts move charge from anions to cations, so they compare only between sites with like neighbours, and to about 0.03 electron. In our tests such counts followed large changes of a gradient, but not always those of about 10%.", "Where the asymmetry is near 1, Vzz's sign and axis say little.", "The remaining notes are on the crystal's structure and ground state.", "Its volume ends 5% smaller than in the measured structure from which it began. The calculation leaves out thermal and zero-point expansion."]}, "run_times": {"this_property": ["r²SCAN+rVV10 single point with electric field gradients (76 atoms, 84 k-points): 33 s on 16 vCPUs (AMD EPYC).", "r²SCAN+rVV10 single point (76 atoms, 84 k-points): 59 s on 16 vCPUs (AMD EPYC).", "Together these used 25 vCPU-minutes."]}}